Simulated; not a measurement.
{"series": "XPS lines: Interstitial O at the interface, for monoclinic HfO₂ between electrodes, by the electrode", "what_changes": "the electrode. The atom with the hole differs too, as each member says", "about": "These values are gathered from the members' own records, and the series may have further members that aren't given here. A pair of members is compared in the methods that have both. The methods disagree on it if two put it in opposite orders, each by more than any stated margin, and it's otherwise too close to tell if one is within that margin. Signs are counted likewise. A percentage is null where the mean size is within the margin. Agreement between methods doesn't show that they're right.", "quantities": [{"quantity": "the change that the defect makes in an atom's Hf 4f binding energy, in eV", "methods_and_checks": ["XPS binding energies by ΔSCF in VASP 6.6.1, with plane waves to 420 eV and PAW potentials, in the meta-GGA r²SCAN, the meta-GGA LAK and the GGA PBEsol, each self-consistent. A binding energy is the total energy with one core electron taken from one atom, less the ground state's, with the atoms held. The valence electrons relax about the hole. The hole is spherical and has no spin, and the other core electrons are frozen, so there are no multiplets, spin–orbit splittings, satellites or widths. The structures were relaxed beforehand in our DFT code's r²SCAN. The runs have the one k-point (¼, ¼, 0), 0.2 eV of Gaussian smearing and no spin. The electron goes to the Fermi level, so the cell stays neutral. The hole's periodic images are removed by this study's own model of a Gaussian charge between grounded plates, with the oxide's calculated optical permittivity. The metal's electrons screen the hole, partly on its own atom, whose gain is counted in the bands within about 1 eV of the Fermi level. Holes are made only in the metal and within about 5.5 Å of it, since in so small a cell a further one and its images can pull the oxide's conduction band down to the Fermi level. The defect has the lowest form that a search found near its site, from starts that were built by rule or proposed by learned potentials. It's named as it was built, and its bonds show what it became. Only a few of the added and near atoms have a hole. Most near ones were picked for a bond to an added atom or for the largest change of their potential in our DFT code, so they aren't typical. The Fermi level sets its charge. Its own images are removed by that model too, with the static permittivity and a charge that is fitted to the far atoms' levels. Each binding energy is calculated as a difference from the same line in a gas. A shift uses no measured value. Against measurements, this study's HSE06 values (r²SCAN's at metals) were off on average by 0.32 eV (28.4%) in 55 shifts of atoms at interfaces or defects (with the right sign in 50 of the 51 of 0.3 eV or more), 0.33 eV (12.1%) in 16 shifts between layers (with the right sign in 16 of the 16 of 0.3 eV or more) and 0.42 eV (42% of a typical shift of 1 eV) in 38 lines counted from another element's or from a metal's Fermi level. Our marks are 25% with nine right signs in ten for each of the first two groups, and 0.5 eV for the third. By those, the first misses. Without GeO₂'s values, whose miss led us to change Ge's PAW file, the first group was 0.29 eV (26.6%) off, and the first misses. 49 more measured values have no calculated one. A measured peak's assignment to a bonding is itself often inferred, and some were measured on another shell, as Ga's and Ge's 3d. As a test of the frozen core, HSE06's shifts between gas molecules were set against all-electron ΔSCF in PySCF: Hf 4f was, on average over 3 shifts, 0.29 eV (21%) too large. Each value is one atom's, in one small model, and atoms of one bonding differ by a few tenths of an eV in a glass. The core is frozen but for the hole."], "members": [{"member": "Mo(110) with 5.6 more O per nm², on the oxide's (010) face: interstitial O, 1.5 Å outside the electrode's outer plane at interface 2: Hf234, bonded to the added O, with bonds to seven O", "note": "In PBEsol the hole on Hf234 with the defect takes much of an electron from the metal, so its line is a well-screened state's, up to about 1 eV under the poorly screened one. In r²SCAN, LAK and PBEsol the hole on Hf234 in the clean stack takes much of an electron from the metal, so its line is a well-screened state's, up to about 1 eV under the poorly screened one.", "r²SCAN": 0.01, "LAK": 0.05, "PBEsol": -0.05}, {"member": "Mo(110), on the oxide's (010) face: interstitial O, 1.5 Å outside the electrode's outer plane at interface 1: Hf86, bonded to the added O, with bonds to six O", "note": "In r²SCAN, LAK and PBEsol the hole on Hf86 with the defect takes much of an electron from the metal, so its line is a well-screened state's, up to about 1 eV under the poorly screened one. In r²SCAN, LAK and PBEsol the hole on Hf86 in the clean stack takes much of an electron from the metal, so its line is a well-screened state's, up to about 1 eV under the poorly screened one.", "r²SCAN": 0.23, "LAK": 0.22, "PBEsol": 0.22}, {"member": "Pt(111), on the oxide's (010) face: interstitial O, 1.9 Å into the monoclinic HfO₂(010) from the electrode's outer plane at interface 1: Hf93, bonded to the added O, with bonds to seven O", "r²SCAN": -0.2, "LAK": -0.19, "PBEsol": -0.2}, {"member": "TiN(001) with 3.7 more O per nm², on the oxide's (010) face: interstitial O, 1.7 Å into the monoclinic HfO₂(010) from the electrode's outer plane at interface 1: Hf132, bonded to the added O, with bonds to six O", "note": "With the defect, 4 bonds beyond the defect's own atoms have formed or broken, so the changes include a rearrangement of the stack. In r²SCAN and LAK the hole on Hf132 with the defect takes much of an electron from the metal, so its line is a well-screened state's, up to about 1 eV under the poorly screened one.", "r²SCAN": -0.5, "LAK": -0.52, "PBEsol": -0.46}, {"member": "TiN(001) with 3.7 more O per nm², on the oxide's (010) face: interstitial O, 2.0 Å into the monoclinic HfO₂(010) from the electrode's outer plane at interface 2: Hf278, bonded to the added O, with bonds to six O", "note": "With the defect, 5 bonds beyond the defect's own atoms have formed or broken, so the changes include a rearrangement of the stack. In LAK the hole on Hf278 with the defect takes much of an electron from the metal, so its line is a well-screened state's, up to about 1 eV under the poorly screened one.", "r²SCAN": -0.54, "LAK": -0.55, "PBEsol": -0.5}, {"member": "TiN(001), on the oxide's (010) face: interstitial O, 2.1 Å into the monoclinic HfO₂(010) from the electrode's outer plane at interface 1: Hf135, bonded to the added O, with bonds to six O and one N", "note": "With the defect, O139 lies 2.7 Å from its own site in the clean stack; the added O289 has taken the site of O139; 13 bonds beyond the defect's own atoms have formed or broken, so the changes include a rearrangement of the stack. In r²SCAN, LAK and PBEsol the hole on Hf135 with the defect takes much of an electron from the metal, so its line is a well-screened state's, up to about 1 eV under the poorly screened one. In r²SCAN, LAK and PBEsol the hole on Hf135 in the clean stack takes much of an electron from the metal, so its line is a well-screened state's, up to about 1 eV under the poorly screened one.", "r²SCAN": 0.14, "LAK": 0.12, "PBEsol": 0.12}, {"member": "TiN(001), on the oxide's (010) face: interstitial O, 2.1 Å into the monoclinic HfO₂(010) from the electrode's outer plane at interface 2: Hf278, bonded to the added O, with bonds to five O and one N", "note": "With the defect, Hf278 lies 2.4 Å from its own site in the clean stack; O281 lies 2.4 Å from its own site in the clean stack; the added O289 has taken the site of O281; 10 bonds beyond the defect's own atoms have formed or broken, so the changes include a rearrangement of the stack. In r²SCAN, LAK and PBEsol the hole on Hf278 with the defect takes much of an electron from the metal, so its line is a well-screened state's, up to about 1 eV under the poorly screened one. In r²SCAN, LAK and PBEsol the hole on Hf278 in the clean stack takes much of an electron from the metal, so its line is a well-screened state's, up to about 1 eV under the poorly screened one.", "r²SCAN": -0.69, "LAK": -0.64, "PBEsol": -0.69}, {"member": "TiN(111), on the oxide's (001) face: interstitial O, 0.9 Å outside the electrode's outer plane at interface 1: Hf158, bonded to the added O, with bonds to five O", "note": "In r²SCAN, LAK and PBEsol the hole on Hf158 with the defect takes much of an electron from the metal, so its line is a well-screened state's, up to about 1 eV under the poorly screened one. In r²SCAN, LAK and PBEsol the hole on Hf158 in the clean stack takes much of an electron from the metal, so its line is a well-screened state's, up to about 1 eV under the poorly screened one.", "r²SCAN": 0.04, "LAK": 0.06, "PBEsol": -0.06}, {"member": "Ti₃AlC(001), on the oxide's (001) face: interstitial O, 1.9 Å into the monoclinic HfO₂(001) from the electrode's outer plane at interface 1: Hf115, bonded to the added O, with bonds to seven O", "note": "In r²SCAN, LAK and PBEsol the hole on Hf115 with the defect takes much of an electron from the metal, so its line is a well-screened state's, up to about 1 eV under the poorly screened one. In r²SCAN, LAK and PBEsol the hole on Hf115 in the clean stack takes much of an electron from the metal, so its line is a well-screened state's, up to about 1 eV under the poorly screened one.", "r²SCAN": 0.18, "LAK": 0.18, "PBEsol": 0.16}, {"member": "Ti₃AlC(001), on the oxide's (001) face: interstitial O, 2.1 Å into the monoclinic HfO₂(001) from the electrode's outer plane at interface 2: Hf264, bonded to the added O, with bonds to five O and one Al", "note": "With the defect, 4 bonds beyond the defect's own atoms have formed or broken, so the changes include a rearrangement of the stack. In r²SCAN, LAK and PBEsol the hole on Hf264 with the defect takes much of an electron from the metal, so its line is a well-screened state's, up to about 1 eV under the poorly screened one. In r²SCAN, LAK and PBEsol the hole on Hf264 in the clean stack takes much of an electron from the metal, so its line is a well-screened state's, up to about 1 eV under the poorly screened one.", "r²SCAN": 0.11, "LAK": 0.11, "PBEsol": 0.06}, {"member": "W(110) with 5.6 more O per nm², on the oxide's (010) face: interstitial O, 1.3 Å outside the electrode's outer plane at interface 2: Hf229, bonded to the added O, with bonds to eight O", "note": "In r²SCAN, LAK and PBEsol the hole on Hf229 with the defect takes much of an electron from the metal, so its line is a well-screened state's, up to about 1 eV under the poorly screened one.", "r²SCAN": 0.56, "LAK": 0.56, "PBEsol": 0.54}, {"member": "W(110) with 5.6 more O per nm², on the oxide's (010) face: interstitial O, 1.5 Å into the monoclinic HfO₂(010) from the electrode's outer plane at interface 1: Hf84, bonded to the added O, with bonds to seven O", "note": "In r²SCAN, LAK and PBEsol the hole on Hf84 with the defect takes much of an electron from the metal, so its line is a well-screened state's, up to about 1 eV under the poorly screened one. In r²SCAN, LAK and PBEsol the hole on Hf84 in the clean stack takes much of an electron from the metal, so its line is a well-screened state's, up to about 1 eV under the poorly screened one.", "r²SCAN": -0.01, "LAK": 0.02, "PBEsol": -0.04}], "agreement": {"margin": 0.1, "all methods": {"on_each_member's_sign": {"agree": 8, "disagree": 0, "too_close_to_tell": 4}, "on_each_pair's_order": {"agree": 50, "disagree": 0, "too_close_to_tell": 16}}, "LAK against r²SCAN": {"on_each_member's_sign": {"agree": 9, "disagree": 0, "too_close_to_tell": 3}, "on_each_pair's_order": {"agree": 50, "disagree": 0, "too_close_to_tell": 16}, "mean_difference": 0.0075, "mean_absolute_difference_as_percent_of_the_mean_size": 6.5, "mean_absolute_difference_in_changes_between_members_as_percent_of_their_mean_size": 6.4}, "PBEsol against r²SCAN": {"on_each_member's_sign": {"agree": 8, "disagree": 0, "too_close_to_tell": 4}, "on_each_pair's_order": {"agree": 53, "disagree": 0, "too_close_to_tell": 13}, "mean_difference": -0.0192, "mean_absolute_difference_as_percent_of_the_mean_size": 12.1, "mean_absolute_difference_in_changes_between_members_as_percent_of_their_mean_size": 10.8}}}, {"quantity": "the change that the defect makes in an atom's Mo 3d binding energy, in eV", "methods_and_checks": ["XPS binding energies by ΔSCF in VASP 6.6.1, with plane waves to 420 eV and PAW potentials, in the meta-GGA r²SCAN, the meta-GGA LAK and the GGA PBEsol, each self-consistent. A binding energy is the total energy with one core electron taken from one atom, less the ground state's, with the atoms held. The valence electrons relax about the hole. The hole is spherical and has no spin, and the other core electrons are frozen, so there are no multiplets, spin–orbit splittings, satellites or widths. The structures were relaxed beforehand in our DFT code's r²SCAN. The runs have the one k-point (¼, ¼, 0), 0.2 eV of Gaussian smearing and no spin. The electron goes to the Fermi level, so the cell stays neutral. The hole's periodic images are removed by this study's own model of a Gaussian charge between grounded plates, with the oxide's calculated optical permittivity. The metal's electrons screen the hole, partly on its own atom, whose gain is counted in the bands within about 1 eV of the Fermi level. Holes are made only in the metal and within about 5.5 Å of it, since in so small a cell a further one and its images can pull the oxide's conduction band down to the Fermi level. The defect has the lowest form that a search found near its site, from starts that were built by rule or proposed by learned potentials. It's named as it was built, and its bonds show what it became. Only a few of the added and near atoms have a hole. Most near ones were picked for a bond to an added atom or for the largest change of their potential in our DFT code, so they aren't typical. The Fermi level sets its charge. Its own images are removed by that model too, with the static permittivity and a charge that is fitted to the far atoms' levels. Each binding energy is calculated as a difference from the same line in a gas, and put on an absolute scale by the measured Mo 3d₅/₂ at 233.9 eV in Mo(C₅H₅)₂H₂ (as given in Wiebelhaus, Inorg. Chem.). A shift uses no measured value. Against measurements, this study's HSE06 values (r²SCAN's at metals) were off on average by 0.32 eV (28.4%) in 55 shifts of atoms at interfaces or defects (with the right sign in 50 of the 51 of 0.3 eV or more), 0.33 eV (12.1%) in 16 shifts between layers (with the right sign in 16 of the 16 of 0.3 eV or more) and 0.42 eV (42% of a typical shift of 1 eV) in 38 lines counted from another element's or from a metal's Fermi level. Our marks are 25% with nine right signs in ten for each of the first two groups, and 0.5 eV for the third. By those, the first misses. Without GeO₂'s values, whose miss led us to change Ge's PAW file, the first group was 0.29 eV (26.6%) off, and the first misses. 49 more measured values have no calculated one. A measured peak's assignment to a bonding is itself often inferred, and some were measured on another shell, as Ga's and Ge's 3d. As a test of the frozen core, HSE06's shifts between gas molecules were set against all-electron ΔSCF in PySCF: Mo 3d was, in one shift, 0.33 eV (7%) too large. Each value is one atom's, in one small model, and atoms of one bonding differ by a few tenths of an eV in a glass. The core is frozen but for the hole."], "members": [{"member": "Mo(110) with 5.6 more O per nm², on the oxide's (010) face: interstitial O, 1.5 Å outside the electrode's outer plane at interface 2: Mo13, bonded to the added O, with bonds to nine Mo and two O", "r²SCAN": 0.3, "LAK": 0.29, "PBEsol": 0.3}, {"member": "Mo(110), on the oxide's (010) face: interstitial O, 1.5 Å outside the electrode's outer plane at interface 1: Mo67, bonded to the added O, with bonds to nine Mo and two O", "r²SCAN": 0.22, "LAK": 0.21, "PBEsol": 0.21}], "agreement": {"margin": 0.1, "all methods": {"on_each_member's_sign": {"agree": 2, "disagree": 0}, "on_each_pair's_order": {"agree": 0, "disagree": 0, "too_close_to_tell": 1}}, "LAK against r²SCAN": {"on_each_member's_sign": {"agree": 2, "disagree": 0}, "on_each_pair's_order": {"agree": 0, "disagree": 0, "too_close_to_tell": 1}, "mean_difference": -0.01, "mean_absolute_difference_as_percent_of_the_mean_size": 3.8, "mean_absolute_difference_in_changes_between_members_as_percent_of_their_mean_size": null}, "PBEsol against r²SCAN": {"on_each_member's_sign": {"agree": 2, "disagree": 0}, "on_each_pair's_order": {"agree": 0, "disagree": 0, "too_close_to_tell": 1}, "mean_difference": -0.005, "mean_absolute_difference_as_percent_of_the_mean_size": 1.9, "mean_absolute_difference_in_changes_between_members_as_percent_of_their_mean_size": null}}}, {"quantity": "the change that the defect makes in an atom's O 1s binding energy, in eV", "methods_and_checks": ["XPS binding energies by ΔSCF in VASP 6.6.1, with plane waves to 420 eV and PAW potentials, in the meta-GGA r²SCAN, the meta-GGA LAK and the GGA PBEsol, each self-consistent. A binding energy is the total energy with one core electron taken from one atom, less the ground state's, with the atoms held. The valence electrons relax about the hole. The hole is spherical and has no spin, and the other core electrons are frozen, so there are no multiplets, spin–orbit splittings, satellites or widths. The structures were relaxed beforehand in our DFT code's r²SCAN. The runs have the one k-point (¼, ¼, 0), 0.2 eV of Gaussian smearing and no spin. The electron goes to the Fermi level, so the cell stays neutral. The hole's periodic images are removed by this study's own model of a Gaussian charge between grounded plates, with the oxide's calculated optical permittivity. The metal's electrons screen the hole, partly on its own atom, whose gain is counted in the bands within about 1 eV of the Fermi level. Holes are made only in the metal and within about 5.5 Å of it, since in so small a cell a further one and its images can pull the oxide's conduction band down to the Fermi level. The defect has the lowest form that a search found near its site, from starts that were built by rule or proposed by learned potentials. It's named as it was built, and its bonds show what it became. Only a few of the added and near atoms have a hole. Most near ones were picked for a bond to an added atom or for the largest change of their potential in our DFT code, so they aren't typical. The Fermi level sets its charge. Its own images are removed by that model too, with the static permittivity and a charge that is fitted to the far atoms' levels. Each binding energy is calculated as a difference from the same line in a gas, and put on an absolute scale by the measured O 1s at 539.9 eV in H₂O (as given in Huang, J. Chem. Theory Comput., 20, 7990, 2024). A shift uses no measured value. Against measurements, this study's HSE06 values (r²SCAN's at metals) were off on average by 0.32 eV (28.4%) in 55 shifts of atoms at interfaces or defects (with the right sign in 50 of the 51 of 0.3 eV or more), 0.33 eV (12.1%) in 16 shifts between layers (with the right sign in 16 of the 16 of 0.3 eV or more) and 0.42 eV (42% of a typical shift of 1 eV) in 38 lines counted from another element's or from a metal's Fermi level. Our marks are 25% with nine right signs in ten for each of the first two groups, and 0.5 eV for the third. By those, the first misses. Without GeO₂'s values, whose miss led us to change Ge's PAW file, the first group was 0.29 eV (26.6%) off, and the first misses. 49 more measured values have no calculated one. A measured peak's assignment to a bonding is itself often inferred, and some were measured on another shell, as Ga's and Ge's 3d. Of the shifts in the first two groups, O's 12 were 0.50 eV (32.1%) off. As a test of the frozen core, HSE06's shifts between gas molecules were set against all-electron ΔSCF in PySCF: O 1s was, on average over 15 shifts, 0.02 eV (1%) off. Each value is one atom's, in one small model, and atoms of one bonding differ by a few tenths of an eV in a glass. The core is frozen but for the hole."], "members": [{"member": "Mo(110) with 5.6 more O per nm², on the oxide's (010) face: interstitial O, 1.5 Å outside the electrode's outer plane at interface 2: O255, 2.6 Å from the defect's centre, with bonds to two Hf and two Mo", "r²SCAN": -0.13, "LAK": -0.13, "PBEsol": -0.14}, {"member": "Mo(110), on the oxide's (010) face: interstitial O, 1.5 Å outside the electrode's outer plane at interface 1: O99, 2.6 Å from the defect's centre, with bonds to four Hf", "r²SCAN": -0.08, "LAK": -0.08, "PBEsol": -0.06}, {"member": "Pt(111), on the oxide's (010) face: interstitial O, 1.9 Å into the monoclinic HfO₂(010) from the electrode's outer plane at interface 1: O97, 2.6 Å from the defect's centre, with bonds to three Hf", "r²SCAN": -0.32, "LAK": -0.32, "PBEsol": -0.29}, {"member": "TiN(001) with 3.7 more O per nm², on the oxide's (010) face: interstitial O, 1.7 Å into the monoclinic HfO₂(010) from the electrode's outer plane at interface 1: O140, 3.1 Å from the defect's centre, with bonds to three Hf", "note": "With the defect, 4 bonds beyond the defect's own atoms have formed or broken, so the changes include a rearrangement of the stack.", "r²SCAN": 0.29, "LAK": 0.28, "PBEsol": 0.28}, {"member": "TiN(001) with 3.7 more O per nm², on the oxide's (010) face: interstitial O, 2.0 Å into the monoclinic HfO₂(010) from the electrode's outer plane at interface 2: O266, 2.6 Å from the defect's centre, with bonds to four Hf", "note": "With the defect, 5 bonds beyond the defect's own atoms have formed or broken, so the changes include a rearrangement of the stack.", "r²SCAN": 0.33, "LAK": 0.32, "PBEsol": 0.31}, {"member": "TiN(001), on the oxide's (010) face: interstitial O, 2.1 Å into the monoclinic HfO₂(010) from the electrode's outer plane at interface 1: O139, 2.7 Å from the defect's centre, with bonds to two Hf", "note": "With the defect, O139 lies 2.7 Å from its own site in the clean stack; the added O289 has taken the site of O139; 13 bonds beyond the defect's own atoms have formed or broken, so the changes include a rearrangement of the stack.", "r²SCAN": -0.7, "LAK": -0.7, "PBEsol": -0.7}, {"member": "TiN(001), on the oxide's (010) face: interstitial O, 2.1 Å into the monoclinic HfO₂(010) from the electrode's outer plane at interface 2: O281, 2.5 Å from the defect's centre, with bonds to three Hf", "note": "With the defect, Hf278 lies 2.4 Å from its own site in the clean stack; O281 lies 2.4 Å from its own site in the clean stack; the added O289 has taken the site of O281; 10 bonds beyond the defect's own atoms have formed or broken, so the changes include a rearrangement of the stack.", "r²SCAN": -0.78, "LAK": -0.76, "PBEsol": -0.8}, {"member": "TiN(111), on the oxide's (001) face: interstitial O, 0.9 Å outside the electrode's outer plane at interface 1: O170, 2.5 Å from the defect's centre, with bonds to three Hf", "r²SCAN": -0.05, "LAK": -0.03, "PBEsol": -0.07}, {"member": "Ti₃AlC(001), on the oxide's (001) face: interstitial O, 1.9 Å into the monoclinic HfO₂(001) from the electrode's outer plane at interface 1: O121, 2.6 Å from the defect's centre, with bonds to three Hf", "r²SCAN": -0.05, "LAK": -0.04, "PBEsol": -0.04}, {"member": "Ti₃AlC(001), on the oxide's (001) face: interstitial O, 2.1 Å into the monoclinic HfO₂(001) from the electrode's outer plane at interface 2: O253, 3.0 Å from the defect's centre, with bonds to three Hf", "note": "With the defect, 4 bonds beyond the defect's own atoms have formed or broken, so the changes include a rearrangement of the stack.", "r²SCAN": -0.23, "LAK": -0.23, "PBEsol": -0.19}, {"member": "W(110) with 5.6 more O per nm², on the oxide's (010) face: interstitial O, 1.3 Å outside the electrode's outer plane at interface 2: O243, 2.4 Å from the defect's centre, with bonds to two Hf and one W", "r²SCAN": -0.22, "LAK": -0.2, "PBEsol": -0.2}, {"member": "W(110) with 5.6 more O per nm², on the oxide's (010) face: interstitial O, 1.5 Å into the monoclinic HfO₂(010) from the electrode's outer plane at interface 1: O96, 3.2 Å from the defect's centre, with bonds to four Hf", "r²SCAN": 0.11, "LAK": 0.12, "PBEsol": 0.11}], "agreement": {"margin": 0.1, "all methods": {"on_each_member's_sign": {"agree": 9, "disagree": 0, "too_close_to_tell": 3}, "on_each_pair's_order": {"agree": 53, "disagree": 0, "too_close_to_tell": 13}}, "LAK against r²SCAN": {"on_each_member's_sign": {"agree": 9, "disagree": 0, "too_close_to_tell": 3}, "on_each_pair's_order": {"agree": 53, "disagree": 0, "too_close_to_tell": 13}, "mean_difference": 0.005, "mean_absolute_difference_as_percent_of_the_mean_size": 3.0, "mean_absolute_difference_in_changes_between_members_as_percent_of_their_mean_size": 3.2}, "PBEsol against r²SCAN": {"on_each_member's_sign": {"agree": 9, "disagree": 0, "too_close_to_tell": 3}, "on_each_pair's_order": {"agree": 53, "disagree": 0, "too_close_to_tell": 13}, "mean_difference": 0.00333, "mean_absolute_difference_as_percent_of_the_mean_size": 6.1, "mean_absolute_difference_in_changes_between_members_as_percent_of_their_mean_size": 6.3}}}, {"quantity": "the added atom's O 1s binding energy from the Fermi level, in eV", "methods_and_checks": ["XPS binding energies by ΔSCF in VASP 6.6.1, with plane waves to 420 eV and PAW potentials, in the meta-GGA r²SCAN, the meta-GGA LAK and the GGA PBEsol, each self-consistent. A binding energy is the total energy with one core electron taken from one atom, less the ground state's, with the atoms held. The valence electrons relax about the hole. The hole is spherical and has no spin, and the other core electrons are frozen, so there are no multiplets, spin–orbit splittings, satellites or widths. The structures were relaxed beforehand in our DFT code's r²SCAN. The runs have the one k-point (¼, ¼, 0), 0.2 eV of Gaussian smearing and no spin. The electron goes to the Fermi level, so the cell stays neutral. The hole's periodic images are removed by this study's own model of a Gaussian charge between grounded plates, with the oxide's calculated optical permittivity. The metal's electrons screen the hole, partly on its own atom, whose gain is counted in the bands within about 1 eV of the Fermi level. Holes are made only in the metal and within about 5.5 Å of it, since in so small a cell a further one and its images can pull the oxide's conduction band down to the Fermi level. The defect has the lowest form that a search found near its site, from starts that were built by rule or proposed by learned potentials. It's named as it was built, and its bonds show what it became. Only a few of the added and near atoms have a hole. Most near ones were picked for a bond to an added atom or for the largest change of their potential in our DFT code, so they aren't typical. The Fermi level sets its charge. Its own images are removed by that model too, with the static permittivity and a charge that is fitted to the far atoms' levels. Each binding energy is calculated as a difference from the same line in a gas, and put on an absolute scale by the measured O 1s at 539.9 eV in H₂O (as given in Huang, J. Chem. Theory Comput., 20, 7990, 2024). A shift uses no measured value. Against measurements, this study's HSE06 values (r²SCAN's at metals) were off on average by 0.32 eV (28.4%) in 55 shifts of atoms at interfaces or defects (with the right sign in 50 of the 51 of 0.3 eV or more), 0.33 eV (12.1%) in 16 shifts between layers (with the right sign in 16 of the 16 of 0.3 eV or more) and 0.42 eV (42% of a typical shift of 1 eV) in 38 lines counted from another element's or from a metal's Fermi level. Our marks are 25% with nine right signs in ten for each of the first two groups, and 0.5 eV for the third. By those, the first misses. Without GeO₂'s values, whose miss led us to change Ge's PAW file, the first group was 0.29 eV (26.6%) off, and the first misses. 49 more measured values have no calculated one. A measured peak's assignment to a bonding is itself often inferred, and some were measured on another shell, as Ga's and Ge's 3d. Of the shifts in the first two groups, O's 12 were 0.50 eV (32.1%) off. As a test of the frozen core, HSE06's shifts between gas molecules were set against all-electron ΔSCF in PySCF: O 1s was, on average over 15 shifts, 0.02 eV (1%) off. Each value is one atom's, in one small model, and atoms of one bonding differ by a few tenths of an eV in a glass. The core is frozen but for the hole."], "members": [{"member": "Mo(110) with 5.6 more O per nm², on the oxide's (010) face: interstitial O, 1.5 Å outside the electrode's outer plane at interface 2: O256, added, with bonds to two Mo and one Hf", "r²SCAN": 530.17, "LAK": 530.02, "PBEsol": 530.43}, {"member": "Mo(110), on the oxide's (010) face: interstitial O, 1.5 Å outside the electrode's outer plane at interface 1: O244, added, with bonds to three Mo and two Hf", "r²SCAN": 531.37, "LAK": 531.21, "PBEsol": 531.59}, {"member": "Pt(111), on the oxide's (010) face: interstitial O, 1.9 Å into the monoclinic HfO₂(010) from the electrode's outer plane at interface 1: O249, added, with bonds to two Hf and one Pt", "r²SCAN": 529.38, "LAK": 529.29, "PBEsol": 529.65}, {"member": "TiN(001) with 3.7 more O per nm², on the oxide's (010) face: interstitial O, 1.7 Å into the monoclinic HfO₂(010) from the electrode's outer plane at interface 1: O297, added, with bonds to two Ti and one Hf", "note": "With the defect, 4 bonds beyond the defect's own atoms have formed or broken, so the changes include a rearrangement of the stack.", "r²SCAN": 530.01, "LAK": 529.99, "PBEsol": 530.14}, {"member": "TiN(001) with 3.7 more O per nm², on the oxide's (010) face: interstitial O, 2.0 Å into the monoclinic HfO₂(010) from the electrode's outer plane at interface 2: O297, added, with bonds to two Hf and two Ti", "note": "With the defect, 5 bonds beyond the defect's own atoms have formed or broken, so the changes include a rearrangement of the stack.", "r²SCAN": 530.16, "LAK": 530.14, "PBEsol": 530.28}, {"member": "TiN(001) with 7.5 more O per nm², on the oxide's (010) face: interstitial O, 0.3 Å into the electrode from the electrode's outer plane at interface 1: O305, added, with bonds to four Ti", "note": "With the defect, N100 lies 2.1 Å from its own site in the clean stack; the added O305 has taken the site of N100; 12 bonds beyond the defect's own atoms have formed or broken, so the changes include a rearrangement of the stack.", "r²SCAN": 530.37, "LAK": 530.38, "PBEsol": 530.46}, {"member": "TiN(001) with 7.5 more O per nm², on the oxide's (010) face: interstitial O, 0.3 Å into the electrode from the electrode's outer plane at interface 2: O305, added, with bonds to four Ti", "note": "With the defect, N11 lies 2.1 Å from its own site in the clean stack; the added O305 has taken the site of N11; 12 bonds beyond the defect's own atoms have formed or broken, so the changes include a rearrangement of the stack.", "r²SCAN": 530.37, "LAK": 530.37, "PBEsol": 530.45}, {"member": "TiN(001), on the oxide's (010) face: interstitial O, 2.1 Å into the monoclinic HfO₂(010) from the electrode's outer plane at interface 1: O289, added, with bonds to two Hf and one Ti", "note": "With the defect, O139 lies 2.7 Å from its own site in the clean stack; the added O289 has taken the site of O139; 13 bonds beyond the defect's own atoms have formed or broken, so the changes include a rearrangement of the stack.", "r²SCAN": 530.57, "LAK": 530.61, "PBEsol": 530.59}, {"member": "TiN(001), on the oxide's (010) face: interstitial O, 2.1 Å into the monoclinic HfO₂(010) from the electrode's outer plane at interface 2: O289, added, with bonds to three Hf and one Ti", "note": "With the defect, Hf278 lies 2.4 Å from its own site in the clean stack; O281 lies 2.4 Å from its own site in the clean stack; the added O289 has taken the site of O281; 10 bonds beyond the defect's own atoms have formed or broken, so the changes include a rearrangement of the stack.", "r²SCAN": 531.54, "LAK": 531.57, "PBEsol": 531.53}, {"member": "TiN(111), on the oxide's (001) face: interstitial O, 0.9 Å outside the electrode's outer plane at interface 1: O357, added, with bonds to three Ti and one Hf", "r²SCAN": 531.23, "LAK": 531.19, "PBEsol": 531.31}, {"member": "Ti₃AlC(001), on the oxide's (001) face: interstitial O, 1.9 Å into the monoclinic HfO₂(001) from the electrode's outer plane at interface 1: O277, added, with bonds to two Hf and one Al", "r²SCAN": 530.9, "LAK": 530.83, "PBEsol": 530.96}, {"member": "Ti₃AlC(001), on the oxide's (001) face: interstitial O, 2.1 Å into the monoclinic HfO₂(001) from the electrode's outer plane at interface 2: O277, added, with bonds to two Hf and one Ti", "note": "With the defect, 4 bonds beyond the defect's own atoms have formed or broken, so the changes include a rearrangement of the stack.", "r²SCAN": 530.48, "LAK": 530.41, "PBEsol": 530.62}, {"member": "W(110) with 5.6 more O per nm², on the oxide's (010) face: interstitial O, 1.3 Å outside the electrode's outer plane at interface 2: O256, added, with bonds to three W and two Hf", "r²SCAN": 531.1, "LAK": 530.98, "PBEsol": 531.37}, {"member": "W(110) with 5.6 more O per nm², on the oxide's (010) face: interstitial O, 1.5 Å into the monoclinic HfO₂(010) from the electrode's outer plane at interface 1: O256, added, with bonds to two W and one Hf", "r²SCAN": 530.31, "LAK": 530.21, "PBEsol": 530.58}], "agreement": {"margin": 0.1, "all methods": {"on_each_member's_sign": {"agree": 14, "disagree": 0}, "on_each_pair's_order": {"agree": 75, "disagree": 3, "too_close_to_tell": 13}}, "LAK against r²SCAN": {"on_each_member's_sign": {"agree": 14, "disagree": 0}, "on_each_pair's_order": {"agree": 81, "disagree": 0, "too_close_to_tell": 10}, "mean_difference": -0.0543, "mean_absolute_difference_as_percent_of_the_mean_size": 0.0, "mean_absolute_difference_in_changes_between_members_as_percent_of_their_mean_size": 11.1}, "PBEsol against r²SCAN": {"on_each_member's_sign": {"agree": 14, "disagree": 0}, "on_each_pair's_order": {"agree": 80, "disagree": 0, "too_close_to_tell": 11}, "mean_difference": 0.143, "mean_absolute_difference_as_percent_of_the_mean_size": 0.0, "mean_absolute_difference_in_changes_between_members_as_percent_of_their_mean_size": 16.5}}}, {"quantity": "the change that the defect makes in an atom's Ti 2p binding energy, in eV", "methods_and_checks": ["XPS binding energies by ΔSCF in VASP 6.6.1, with plane waves to 420 eV and PAW potentials, in the meta-GGA r²SCAN, the meta-GGA LAK and the GGA PBEsol, each self-consistent. A binding energy is the total energy with one core electron taken from one atom, less the ground state's, with the atoms held. The valence electrons relax about the hole. The hole is spherical and has no spin, and the other core electrons are frozen, so there are no multiplets, spin–orbit splittings, satellites or widths. The structures were relaxed beforehand in our DFT code's r²SCAN. The runs have the one k-point (¼, ¼, 0), 0.2 eV of Gaussian smearing and no spin. The electron goes to the Fermi level, so the cell stays neutral. The hole's periodic images are removed by this study's own model of a Gaussian charge between grounded plates, with the oxide's calculated optical permittivity. The metal's electrons screen the hole, partly on its own atom, whose gain is counted in the bands within about 1 eV of the Fermi level. Holes are made only in the metal and within about 5.5 Å of it, since in so small a cell a further one and its images can pull the oxide's conduction band down to the Fermi level. The defect has the lowest form that a search found near its site, from starts that were built by rule or proposed by learned potentials. It's named as it was built, and its bonds show what it became. Only a few of the added and near atoms have a hole. Most near ones were picked for a bond to an added atom or for the largest change of their potential in our DFT code, so they aren't typical. The Fermi level sets its charge. Its own images are removed by that model too, with the static permittivity and a charge that is fitted to the far atoms' levels. Each binding energy is calculated as a difference from the same line in a gas, and put on an absolute scale by the measured Ti 2p₃/₂ at 465.4 eV in TiCl₄ (as given in Kahk, Faraday Discuss., 236, 364, 2022). A shift uses no measured value. Against measurements, this study's HSE06 values (r²SCAN's at metals) were off on average by 0.32 eV (28.4%) in 55 shifts of atoms at interfaces or defects (with the right sign in 50 of the 51 of 0.3 eV or more), 0.33 eV (12.1%) in 16 shifts between layers (with the right sign in 16 of the 16 of 0.3 eV or more) and 0.42 eV (42% of a typical shift of 1 eV) in 38 lines counted from another element's or from a metal's Fermi level. Our marks are 25% with nine right signs in ten for each of the first two groups, and 0.5 eV for the third. By those, the first misses. Without GeO₂'s values, whose miss led us to change Ge's PAW file, the first group was 0.29 eV (26.6%) off, and the first misses. 49 more measured values have no calculated one. A measured peak's assignment to a bonding is itself often inferred, and some were measured on another shell, as Ga's and Ge's 3d. As a test of the frozen core, HSE06's shifts between gas molecules were set against all-electron ΔSCF in PySCF: Ti 2p was, in one shift, 0.29 eV (7%) too large. Each value is one atom's, in one small model, and atoms of one bonding differ by a few tenths of an eV in a glass. The core is frozen but for the hole."], "members": [{"member": "TiN(001) with 3.7 more O per nm², on the oxide's (010) face: interstitial O, 1.7 Å into the monoclinic HfO₂(010) from the electrode's outer plane at interface 1: Ti110, bonded to the added O, with bonds to five N and two O", "note": "With the defect, 4 bonds beyond the defect's own atoms have formed or broken, so the changes include a rearrangement of the stack.", "r²SCAN": 0.35, "LAK": 0.35, "PBEsol": 0.34}, {"member": "TiN(001) with 3.7 more O per nm², on the oxide's (010) face: interstitial O, 2.0 Å into the monoclinic HfO₂(010) from the electrode's outer plane at interface 2: Ti15, bonded to the added O, with bonds to five N and two O", "note": "With the defect, 5 bonds beyond the defect's own atoms have formed or broken, so the changes include a rearrangement of the stack.", "r²SCAN": 0.43, "LAK": 0.41, "PBEsol": 0.45}, {"member": "TiN(001) with 7.5 more O per nm², on the oxide's (010) face: interstitial O, 0.3 Å into the electrode from the electrode's outer plane at interface 1: Ti85, bonded to the added O, with bonds to five N and one O", "note": "With the defect, N100 lies 2.1 Å from its own site in the clean stack; the added O305 has taken the site of N100; 12 bonds beyond the defect's own atoms have formed or broken, so the changes include a rearrangement of the stack.", "r²SCAN": -0.12, "LAK": -0.13, "PBEsol": -0.07}, {"member": "TiN(001) with 7.5 more O per nm², on the oxide's (010) face: interstitial O, 0.3 Å into the electrode from the electrode's outer plane at interface 2: Ti44, bonded to the added O, with bonds to five N and one O", "note": "With the defect, N11 lies 2.1 Å from its own site in the clean stack; the added O305 has taken the site of N11; 12 bonds beyond the defect's own atoms have formed or broken, so the changes include a rearrangement of the stack.", "r²SCAN": -0.12, "LAK": -0.13, "PBEsol": -0.07}, {"member": "TiN(001), on the oxide's (010) face: interstitial O, 2.1 Å into the monoclinic HfO₂(010) from the electrode's outer plane at interface 1: Ti120, bonded to the added O, with bonds to five N and one O", "note": "With the defect, O139 lies 2.7 Å from its own site in the clean stack; the added O289 has taken the site of O139; 13 bonds beyond the defect's own atoms have formed or broken, so the changes include a rearrangement of the stack.", "r²SCAN": 0.22, "LAK": 0.23, "PBEsol": 0.19}, {"member": "TiN(001), on the oxide's (010) face: interstitial O, 2.1 Å into the monoclinic HfO₂(010) from the electrode's outer plane at interface 2: Ti8, bonded to the added O, with bonds to five N and one O", "note": "With the defect, Hf278 lies 2.4 Å from its own site in the clean stack; O281 lies 2.4 Å from its own site in the clean stack; the added O289 has taken the site of O281; 10 bonds beyond the defect's own atoms have formed or broken, so the changes include a rearrangement of the stack.", "r²SCAN": -0.02, "LAK": -0.03, "PBEsol": -0.02}, {"member": "TiN(111), on the oxide's (001) face: interstitial O, 0.9 Å outside the electrode's outer plane at interface 1: Ti126, bonded to the added O, with bonds to three N and three O", "r²SCAN": 0.32, "LAK": 0.3, "PBEsol": 0.34}, {"member": "Ti₃AlC(001), on the oxide's (001) face: interstitial O, 2.1 Å into the monoclinic HfO₂(001) from the electrode's outer plane at interface 2: Ti15, bonded to the added O, with bonds to four Al, one C and one O", "note": "With the defect, 4 bonds beyond the defect's own atoms have formed or broken, so the changes include a rearrangement of the stack.", "r²SCAN": -0.01, "LAK": -0.02, "PBEsol": 0.02}], "agreement": {"margin": 0.1, "all methods": {"on_each_member's_sign": {"agree": 4, "disagree": 0, "too_close_to_tell": 4}, "on_each_pair's_order": {"agree": 19, "disagree": 0, "too_close_to_tell": 9}}, "LAK against r²SCAN": {"on_each_member's_sign": {"agree": 6, "disagree": 0, "too_close_to_tell": 2}, "on_each_pair's_order": {"agree": 21, "disagree": 0, "too_close_to_tell": 7}, "mean_difference": -0.00875, "mean_absolute_difference_as_percent_of_the_mean_size": 5.7, "mean_absolute_difference_in_changes_between_members_as_percent_of_their_mean_size": 4.2}, "PBEsol against r²SCAN": {"on_each_member's_sign": {"agree": 4, "disagree": 0, "too_close_to_tell": 4}, "on_each_pair's_order": {"agree": 19, "disagree": 0, "too_close_to_tell": 9}, "mean_difference": 0.0163, "mean_absolute_difference_as_percent_of_the_mean_size": 13.2, "mean_absolute_difference_in_changes_between_members_as_percent_of_their_mean_size": 12.8}}}, {"quantity": "the change that the defect makes in an atom's N 1s binding energy, in eV", "methods_and_checks": ["XPS binding energies by ΔSCF in VASP 6.6.1, with plane waves to 420 eV and PAW potentials, in the meta-GGA r²SCAN, the meta-GGA LAK and the GGA PBEsol, each self-consistent. A binding energy is the total energy with one core electron taken from one atom, less the ground state's, with the atoms held. The valence electrons relax about the hole. The hole is spherical and has no spin, and the other core electrons are frozen, so there are no multiplets, spin–orbit splittings, satellites or widths. The structures were relaxed beforehand in our DFT code's r²SCAN. The runs have the one k-point (¼, ¼, 0), 0.2 eV of Gaussian smearing and no spin. The electron goes to the Fermi level, so the cell stays neutral. The hole's periodic images are removed by this study's own model of a Gaussian charge between grounded plates, with the oxide's calculated optical permittivity. The metal's electrons screen the hole, partly on its own atom, whose gain is counted in the bands within about 1 eV of the Fermi level. Holes are made only in the metal and within about 5.5 Å of it, since in so small a cell a further one and its images can pull the oxide's conduction band down to the Fermi level. The defect has the lowest form that a search found near its site, from starts that were built by rule or proposed by learned potentials. It's named as it was built, and its bonds show what it became. Only a few of the added and near atoms have a hole. Most near ones were picked for a bond to an added atom or for the largest change of their potential in our DFT code, so they aren't typical. The Fermi level sets its charge. Its own images are removed by that model too, with the static permittivity and a charge that is fitted to the far atoms' levels. Each binding energy is calculated as a difference from the same line in a gas, and put on an absolute scale by the measured N 1s at 405.56 eV in NH₃ (as given in Huang, J. Chem. Theory Comput., 20, 7990, 2024). A shift uses no measured value. Against measurements, this study's HSE06 values (r²SCAN's at metals) were off on average by 0.32 eV (28.4%) in 55 shifts of atoms at interfaces or defects (with the right sign in 50 of the 51 of 0.3 eV or more), 0.33 eV (12.1%) in 16 shifts between layers (with the right sign in 16 of the 16 of 0.3 eV or more) and 0.42 eV (42% of a typical shift of 1 eV) in 38 lines counted from another element's or from a metal's Fermi level. Our marks are 25% with nine right signs in ten for each of the first two groups, and 0.5 eV for the third. By those, the first misses. Without GeO₂'s values, whose miss led us to change Ge's PAW file, the first group was 0.29 eV (26.6%) off, and the first misses. 49 more measured values have no calculated one. A measured peak's assignment to a bonding is itself often inferred, and some were measured on another shell, as Ga's and Ge's 3d. As a test of the frozen core, HSE06's shifts between gas molecules were set against all-electron ΔSCF in PySCF: N 1s was, on average over 5 shifts, 0.07 eV (2%) off. Each value is one atom's, in one small model, and atoms of one bonding differ by a few tenths of an eV in a glass. The core is frozen but for the hole."], "members": [{"member": "TiN(001) with 7.5 more O per nm², on the oxide's (010) face: interstitial O, 0.3 Å into the electrode from the electrode's outer plane at interface 1: N100, 2.6 Å from the defect's centre, with bonds to three Ti and one N", "note": "With the defect, N100 lies 2.1 Å from its own site in the clean stack; the added O305 has taken the site of N100; 12 bonds beyond the defect's own atoms have formed or broken, so the changes include a rearrangement of the stack.", "r²SCAN": 1.5, "LAK": 1.54, "PBEsol": 1.39}, {"member": "TiN(001) with 7.5 more O per nm², on the oxide's (010) face: interstitial O, 0.3 Å into the electrode from the electrode's outer plane at interface 2: N11, 2.6 Å from the defect's centre, with bonds to three Ti and one N", "note": "With the defect, N11 lies 2.1 Å from its own site in the clean stack; the added O305 has taken the site of N11; 12 bonds beyond the defect's own atoms have formed or broken, so the changes include a rearrangement of the stack.", "r²SCAN": 1.5, "LAK": 1.54, "PBEsol": 1.39}], "agreement": {"margin": 0.1, "all methods": {"on_each_member's_sign": {"agree": 2, "disagree": 0}, "on_each_pair's_order": {"agree": 0, "disagree": 0, "too_close_to_tell": 1}}, "LAK against r²SCAN": {"on_each_member's_sign": {"agree": 2, "disagree": 0}, "on_each_pair's_order": {"agree": 0, "disagree": 0, "too_close_to_tell": 1}, "mean_difference": 0.04, "mean_absolute_difference_as_percent_of_the_mean_size": 2.7, "mean_absolute_difference_in_changes_between_members_as_percent_of_their_mean_size": null}, "PBEsol against r²SCAN": {"on_each_member's_sign": {"agree": 2, "disagree": 0}, "on_each_pair's_order": {"agree": 0, "disagree": 0, "too_close_to_tell": 1}, "mean_difference": -0.11, "mean_absolute_difference_as_percent_of_the_mean_size": 7.3, "mean_absolute_difference_in_changes_between_members_as_percent_of_their_mean_size": null}}}, {"quantity": "the change that the defect makes in an atom's W 4f binding energy, in eV", "methods_and_checks": ["XPS binding energies by ΔSCF in VASP 6.6.1, with plane waves to 420 eV and PAW potentials, in the meta-GGA r²SCAN, the meta-GGA LAK and the GGA PBEsol, each self-consistent. A binding energy is the total energy with one core electron taken from one atom, less the ground state's, with the atoms held. The valence electrons relax about the hole. The hole is spherical and has no spin, and the other core electrons are frozen, so there are no multiplets, spin–orbit splittings, satellites or widths. The structures were relaxed beforehand in our DFT code's r²SCAN. The runs have the one k-point (¼, ¼, 0), 0.2 eV of Gaussian smearing and no spin. The electron goes to the Fermi level, so the cell stays neutral. The hole's periodic images are removed by this study's own model of a Gaussian charge between grounded plates, with the oxide's calculated optical permittivity. The metal's electrons screen the hole, partly on its own atom, whose gain is counted in the bands within about 1 eV of the Fermi level. Holes are made only in the metal and within about 5.5 Å of it, since in so small a cell a further one and its images can pull the oxide's conduction band down to the Fermi level. The defect has the lowest form that a search found near its site, from starts that were built by rule or proposed by learned potentials. It's named as it was built, and its bonds show what it became. Only a few of the added and near atoms have a hole. Most near ones were picked for a bond to an added atom or for the largest change of their potential in our DFT code, so they aren't typical. The Fermi level sets its charge. Its own images are removed by that model too, with the static permittivity and a charge that is fitted to the far atoms' levels. Each binding energy is calculated as a difference from the same line in a gas, and put on an absolute scale by the measured W 4f₇/₂ at 37.92 eV in W(CO)₆ (as given in Chen, Lawrence Berkeley Laboratory preprint LBL-11443, 1980). A shift uses no measured value. Against measurements, this study's HSE06 values (r²SCAN's at metals) were off on average by 0.32 eV (28.4%) in 55 shifts of atoms at interfaces or defects (with the right sign in 50 of the 51 of 0.3 eV or more), 0.33 eV (12.1%) in 16 shifts between layers (with the right sign in 16 of the 16 of 0.3 eV or more) and 0.42 eV (42% of a typical shift of 1 eV) in 38 lines counted from another element's or from a metal's Fermi level. Our marks are 25% with nine right signs in ten for each of the first two groups, and 0.5 eV for the third. By those, the first misses. Without GeO₂'s values, whose miss led us to change Ge's PAW file, the first group was 0.29 eV (26.6%) off, and the first misses. 49 more measured values have no calculated one. A measured peak's assignment to a bonding is itself often inferred, and some were measured on another shell, as Ga's and Ge's 3d. Of the shifts in the first two groups, W's 3 were 0.08 eV (22%) off, too small. As a test of the frozen core, HSE06's shifts between gas molecules were set against all-electron ΔSCF in PySCF: W 4f was, in one shift, 0.20 eV (5%) too large. Each value is one atom's, in one small model, and atoms of one bonding differ by a few tenths of an eV in a glass. The core is frozen but for the hole."], "members": [{"member": "W(110) with 5.6 more O per nm², on the oxide's (010) face: interstitial O, 1.3 Å outside the electrode's outer plane at interface 2: W3, bonded to the added O, with bonds to eight W and two O", "r²SCAN": 0.37, "LAK": 0.38, "PBEsol": 0.35}, {"member": "W(110) with 5.6 more O per nm², on the oxide's (010) face: interstitial O, 1.5 Å into the monoclinic HfO₂(010) from the electrode's outer plane at interface 1: W70, bonded to the added O, with bonds to nine W and two O", "r²SCAN": 0.4, "LAK": 0.41, "PBEsol": 0.38}], "agreement": {"margin": 0.1, "all methods": {"on_each_member's_sign": {"agree": 2, "disagree": 0}, "on_each_pair's_order": {"agree": 0, "disagree": 0, "too_close_to_tell": 1}}, "LAK against r²SCAN": {"on_each_member's_sign": {"agree": 2, "disagree": 0}, "on_each_pair's_order": {"agree": 0, "disagree": 0, "too_close_to_tell": 1}, "mean_difference": 0.01, "mean_absolute_difference_as_percent_of_the_mean_size": 2.6, "mean_absolute_difference_in_changes_between_members_as_percent_of_their_mean_size": null}, "PBEsol against r²SCAN": {"on_each_member's_sign": {"agree": 2, "disagree": 0}, "on_each_pair's_order": {"agree": 0, "disagree": 0, "too_close_to_tell": 1}, "mean_difference": -0.02, "mean_absolute_difference_as_percent_of_the_mean_size": 5.2, "mean_absolute_difference_in_changes_between_members_as_percent_of_their_mean_size": null}}}]}